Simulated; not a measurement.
{"property": "hyperfine couplings of a paramagnetic defect, as ESR and ENDOR would see them", "host": "monoclinic HfO₂", "formula": "HfO2", "defect": "an interstitial Ru", "symbol": "Ru_i", "charge": 3, "spin_S": "1/2", "method": "Every coupling is calculated by DFT, and not measured, in the plane-wave PAW program VASP 6.6.1 (a patched build), with the tensors as in Szász, Hornos, Marsman and Gali (Phys. Rev. B 88, 075202). Each is under its method's name: the screened hybrid HSE06; DD-PBE0, an unscreened hybrid with a share of 1/ε∞ = 0.22 of exact exchange (with ε∞ from r²SCAN in our DFT code); the meta-GGA r²SCAN; or the GGA PBEsol. With less exact exchange a trapped carrier tends to spread further. The cell has 144 sites, on r²SCAN's lattice from our DFT code, with the Γ point alone, a cutoff of 400 eV and the PAW files Hf_sv, O and Ru_sv_GW. The starting structure and the spin came from an earlier search over sites, shapes and spins, in r²SCAN and HSE06 in our DFT code. HSE06 relaxed it at that spin, aiming at forces under 0.05 eV/Å. Each method was then made self-consistent at that one structure and spin, from HSE06's orbitals. The contact term includes VASP's perturbative term for the core's polarisation at O and Ru, which VASP finds with a GGA's potential in every method. It leaves out the frozen core's polarisation at Hf. No quadrupole coupling is given for Hf, as the field gradient there depends too much on the PAW file or on spin–orbit coupling. The calculation is scalar-relativistic, with no spin–orbit coupling, and so has no g shift and no orbital term. It has no vibrations either. Nuclear spins, moments and abundances are from EasySpin's table, after Stone (IAEA INDC(NDS)-0658 and 0650).", "lab_check": "For transition-metal guests' own nuclei, the method missed its check against 28 measured couplings: HSE06's median error in a coupling's size was 39%, with 8 within 30%. DD-PBE0's was 39%, r²SCAN's 51% and PBEsol's 48%. Even the 16 d³ and d⁵ ions of V to Fe, which have little orbital moment, were all too small in size in HSE06, by 30 to 57%. The 5 d⁷ and d⁸ ions of Co, Ni and Cu, whose orbital term is left out, were all too large, by 15 to 216%. For nuclei other than transition-metal guests' own, the method passed its check against 73 measured couplings of 45 centres: HSE06's median error in a coupling's size was 7%, with 65 within 30%. DD-PBE0's was 7%, r²SCAN's 10% and PBEsol's 19%. HSE06's median error in 16 measured quadrupole couplings' sizes was 8%, and 58 of 71 centres had the point group of their source's model. Signs weren't checked, and many of the measured values were read from abstracts or from others' tables. Another 8 measured centres have no finished calculation.", "known_error": "In tests in HSE06 on a few centres, the largest coupling of the atom with the most spin changed by up to 7% in a cell twice as large (5 centres, in SiC, AlN, Si₃N₄ and HfO₂), by up to 3% with a higher cutoff and finer grids (9 centres), and by under 1% when relaxed further (10). In the first two of those tests, weaker couplings changed by up to 11% and 6%. All of those were at the Γ point. For five more centres in smaller cells of InGaZnO₄, In₂O₃ and ZnO, three of them at a mean-value point, the higher cutoff and finer grids changed none by over 4%. In narrower gaps the spin reaches further, and the errors are larger: for Se⁺ in Si, in PBEsol, 512 sites on a mesh changed the nearest Si's coupling by about 20%, and a weaker one by over a factor of two. Each PAW file was tested on a few small radicals or free ions, against all-electron X2C in PySCF in the same functional, with the coupling's operator by our own code. Each isotope below has VASP's error in a for the worst test with s-like spin, and for the worst with pure p or d spin, whose a comes from polarisation alone, where there was such a test. Those errors are percentages of the all-electron HSE06 value, and a positive one lies on the side away from zero. With p or d spin, much of r²SCAN's and PBEsol's difference from HSE06 in a is this error in the core's treatment, so b and the atoms' spins compare the functionals more fairly. The field gradients weren't tested in that way. Quadrupole couplings of B, Zn, Ga, Ge and In may be somewhat off. Searching 47 defects again, with three times the random moves, found a state that was over 0.1 eV lower at 5 of their 154 stable charges (3%), all in oxides.", "definitions": "Couplings are for H = S·A·I, with the state's whole spin S, and include the sign of the isotope's magnetic moment. The isotropic part a is the contact term. The axial part b is half of the dipolar principal value of largest size, so an axial tensor has a + 2b along its axis and a − b across it. At g = 2, 28.0 MHz splits a line by 1 mT. Vzz is the electric field gradient's principal value of largest size, and η is |Vxx − Vyy|/|Vzz|. In the methods other than HSE06, b and Vzz are from the principal values whose axes lie nearest to HSE06's. An atom's spin is the net spin, in electrons, of all the space that is nearer to it than to any other atom, so a vacancy's is shared among its neighbours. The parts by angular momentum are those within its PAW sphere, which misses much of a diffuse orbital and can take in some of a neighbour's. Places are in Å from the defect's middle. They and the axes are in the Cartesian frame of the primitive cell below. A small v is a vacancy.", "notes": ["Another state, with S = 3/2, was relaxed too, and in HSE06 lies 0.20 eV above this one.", "Spin lies in the d shell of Ru. Except in high-spin d⁵ and octahedral d³, the missing orbital term can change its couplings by up to a factor of three, or even their sign.", "The quadrupole coupling of Ru may be somewhat off, through its PAW file."], "structure_in_HSE06": {"in_words": "One Ru lies between the sites, with 6 O at 1.98 to 2.18 Å and 2 Hf at 2.58 Å.", "atoms_as_element_x_y_z_spin": ["Ru 0.00 0.00 0.00 0.80", "O 0.02 -0.84 1.79 0.06", "O -0.02 0.84 -1.79 0.06", "O -0.55 1.72 0.87 0.03", "O 0.55 -1.72 -0.87 0.03", "O 1.92 1.03 -0.01 0.00", "O -1.92 -1.03 0.02 0.00", "Hf 1.90 -0.26 -1.73 0.00", "Hf -1.90 0.26 1.73 0.00"]}, "spin_on_all_atoms_by_element": {"HSE06": {"Hf": 0.0, "O": 0.2, "Ru": 0.8}, "DD-PBE0": {"Hf": 0.0, "O": 0.21, "Ru": 0.79}, "r²SCAN": {"Hf": 0.0, "O": 0.24, "Ru": 0.76}, "PBEsol": {"Hf": 0.01, "O": 0.29, "Ru": 0.7}}, "isotopes": {"¹⁰¹Ru": {"I": "5/2", "γ/2π_MHz/T": -2.195, "Q_barn": 0.46, "natural_abundance_percent": 17.06, "tests_on_radicals": {"with pure d spin": {"all_electron_a_in_HSE06_MHz": 149, "VASP's_error_percent": {"HSE06": 1, "r²SCAN": 4, "PBEsol": 0}}}}, "¹⁷O": {"I": "5/2", "γ/2π_MHz/T": -5.774, "Q_barn": -0.0256, "natural_abundance_percent": 0.038, "tests_on_radicals": {"with s-like spin": {"all_electron_a_in_HSE06_MHz": -275, "VASP's_error_percent": {"HSE06": 3, "r²SCAN": 15, "PBEsol": 6}}, "with pure p spin": {"all_electron_a_in_HSE06_MHz": -58.8, "VASP's_error_percent": {"HSE06": 5, "r²SCAN": 69, "PBEsol": 19}}, "VASP's_error_in_b_in_HSE06_percent": 2}}, "¹⁷⁷Hf": {"I": "7/2", "γ/2π_MHz/T": 1.728, "Q_barn": 3.37, "natural_abundance_percent": 18.6, "tests_on_radicals": {"with pure d spin": "none", "with s-like spin": {"all_electron_a_in_HSE06_MHz": 511, "VASP's_error_percent": {"HSE06": 10, "r²SCAN": 10, "PBEsol": 12}}, "VASP's_error_in_b_in_HSE06_percent": -7}}}, "about_the_shells": "No symmetry was imposed on the runs. The approximate point group has those of the crystal's operations that keep the nearby atoms within 0.07 Å (0.2 Å in a flexible network, if its bonds match), and the main spins and their couplings within 15%, in HSE06 or on a mesh if one was run. Spins and tensors are averaged over it, since the supercell and its k-point often have less symmetry than the defect. Where they split like nuclei by more than that, the group found is too low. A shell is the nuclei of one element that lie about as far from the defect's middle and whose principal values match within about 5% of the largest, by symmetry or by chance. Its values are their mean, and its place, neighbours and axis are those of one of them. Only the defect's own atoms, those with the most spin and the most strongly coupled are given, and none that lies nearly as close to the defect's image in the next cell. The values are for one frozen structure, whose spin can be gathered on fewer atoms than ESR finds. A real centre that hops or tunnels between like distortions shows their average, and one on another of the host's sites may differ.", "approximate_point_group": "Ci", "shells": [{"nucleus": "¹⁰¹Ru", "count": 1, "role": "the defect's own and the one with the most spin in HSE06", "place_Å": "0.00 0.00 0.00", "neighbours": "6 O at 1.98 to 2.18 Å and 2 Hf at 2.58 Å", "spin_on_each_atom": {"HSE06": 0.797, "DD-PBE0": 0.789, "r²SCAN": 0.759, "PBEsol": 0.701}, "spin_in_its_sphere_in_HSE06": {"s": 0.003, "p": 0.003, "d": 0.774}, "isotropic_a_MHz": {"HSE06": 83.0, "DD-PBE0": 83.3, "r²SCAN": 88.0, "PBEsol": 53.2}, "core's_part_of_a_in_HSE06_MHz": 21.5, "axial_b_MHz": {"HSE06": 35.5, "DD-PBE0": 35.3, "r²SCAN": 31.5, "PBEsol": 32.9}, "principal_values_in_HSE06_MHz": [154, 51.2, 43.7], "axis_of_b_in_HSE06": "0.95 -0.21 -0.25", "quadrupole_coupling_eQVzz/h_MHz": {"HSE06": 188, "DD-PBE0": 187, "r²SCAN": 177, "PBEsol": 191}, "η_in_HSE06": 0.52}, {"nucleus": "¹⁷O", "count": 2, "place_Å": "-0.02 0.84 -1.79", "from_the_nearest_atom_with_the_most_spin_Å": 1.98, "neighbours": "1 Ru at 1.98 Å and 3 Hf at 2.19 to 2.22 Å", "spin_on_each_atom": {"HSE06": 0.064, "DD-PBE0": 0.065, "r²SCAN": 0.072, "PBEsol": 0.082}, "spin_in_its_sphere_in_HSE06": {"s": 0.001, "p": 0.045}, "isotropic_a_MHz": {"HSE06": -5.13, "DD-PBE0": -4.83, "r²SCAN": -9.57, "PBEsol": -3.14}, "core's_part_of_a_in_HSE06_MHz": 7.86, "axial_b_MHz": {"HSE06": -11.1, "DD-PBE0": -11.3, "r²SCAN": -11.8, "PBEsol": -12.8}, "principal_values_in_HSE06_MHz": [-27.4, 6.85, 5.13], "axis_of_b_in_HSE06": "0.32 0.85 0.42", "quadrupole_coupling_eQVzz/h_MHz": {"HSE06": -3.82, "DD-PBE0": -3.8, "r²SCAN": -3.71, "PBEsol": -3.57}, "η_in_HSE06": 0.77}, {"nucleus": "¹⁷O", "count": 2, "place_Å": "-0.55 1.72 0.87", "from_the_nearest_atom_with_the_most_spin_Å": 2.01, "neighbours": "1 Ru at 2.01 Å and 3 Hf at 2.13 to 2.22 Å", "spin_on_each_atom": {"HSE06": 0.034, "DD-PBE0": 0.035, "r²SCAN": 0.038, "PBEsol": 0.042}, "spin_in_its_sphere_in_HSE06": {"p": 0.023}, "isotropic_a_MHz": {"HSE06": -3.08, "DD-PBE0": -2.93, "r²SCAN": -5.57, "PBEsol": -1.8}, "core's_part_of_a_in_HSE06_MHz": 4.05, "axial_b_MHz": {"HSE06": -6.78, "DD-PBE0": -6.85, "r²SCAN": -7.04, "PBEsol": -7.15}, "principal_values_in_HSE06_MHz": [-16.6, 4.67, 2.74], "axis_of_b_in_HSE06": "0.21 -0.35 0.92", "quadrupole_coupling_eQVzz/h_MHz": {"HSE06": -4.1, "DD-PBE0": -4.09, "r²SCAN": -4.04, "PBEsol": -3.94}, "η_in_HSE06": 0.39}, {"nucleus": "¹⁷⁷Hf", "count": 2, "place_Å": "-0.81 0.18 -3.74", "from_the_nearest_atom_with_the_most_spin_Å": 3.83, "neighbours": "7 O at 2.03 to 2.22 Å", "spin_on_each_atom": {"HSE06": 0.003, "DD-PBE0": 0.003, "r²SCAN": 0.004, "PBEsol": 0.005}, "spin_in_its_sphere_in_HSE06": {"d": 0.003}, "isotropic_a_MHz": {"HSE06": 7.19, "DD-PBE0": 7.39, "r²SCAN": 7.89, "PBEsol": 8.75}, "axial_b_MHz": {"HSE06": 0.88, "DD-PBE0": 0.91, "r²SCAN": 0.96, "PBEsol": 1.19}, "principal_values_in_HSE06_MHz": [8.95, 6.38, 6.24], "axis_of_b_in_HSE06": "0.38 0.24 0.89"}, {"nucleus": "¹⁷⁷Hf", "count": 2, "place_Å": "-1.31 2.47 -1.08", "from_the_nearest_atom_with_the_most_spin_Å": 3.0, "neighbours": "7 O at 2.03 to 2.22 Å", "spin_on_each_atom": {"HSE06": 0.0, "DD-PBE0": 0.0, "r²SCAN": 0.0, "PBEsol": 0.001}, "spin_in_its_sphere_in_HSE06": {"d": -0.001}, "isotropic_a_MHz": {"HSE06": 7.14, "DD-PBE0": 7.55, "r²SCAN": 8.21, "PBEsol": 10.4}, "axial_b_MHz": {"HSE06": 0.39, "DD-PBE0": 0.4, "r²SCAN": 0.44, "PBEsol": 0.59}, "principal_values_in_HSE06_MHz": [7.91, 7.07, 6.44]}, {"nucleus": "¹⁷⁷Hf", "count": 2, "place_Å": "-1.90 0.26 1.73", "from_the_nearest_atom_with_the_most_spin_Å": 2.58, "neighbours": "7 O at 2.03 to 2.28 Å and 1 Ru at 2.58 Å", "spin_on_each_atom": {"HSE06": -0.004, "DD-PBE0": -0.004, "r²SCAN": -0.006, "PBEsol": -0.004}, "spin_in_its_sphere_in_HSE06": {"d": -0.004}, "isotropic_a_MHz": {"HSE06": -3.46, "DD-PBE0": -3.46, "r²SCAN": -3.71, "PBEsol": -3.29}, "axial_b_MHz": {"HSE06": 0.19, "DD-PBE0": 0.2, "r²SCAN": 0.23, "PBEsol": 0.25}, "principal_values_in_HSE06_MHz": [-3.77, -3.54, -3.08], "axis_of_b_in_HSE06": "0.21 0.94 0.28"}, {"nucleus": "¹⁷O", "count": 2, "place_Å": "1.92 1.03 -0.01", "from_the_nearest_atom_with_the_most_spin_Å": 2.18, "neighbours": "4 Hf at 2.15 to 2.71 Å and 1 Ru at 2.18 Å", "spin_on_each_atom": {"HSE06": 0.0, "DD-PBE0": 0.001, "r²SCAN": 0.002, "PBEsol": 0.006}, "spin_in_its_sphere_in_HSE06": {"p": -0.003}, "isotropic_a_MHz": {"HSE06": 0.09, "DD-PBE0": -0.01, "r²SCAN": -0.78, "PBEsol": -0.45}, "core's_part_of_a_in_HSE06_MHz": -0.46, "axial_b_MHz": {"HSE06": -1.82, "DD-PBE0": -1.82, "r²SCAN": -1.89, "PBEsol": -2.07}, "principal_values_in_HSE06_MHz": [-3.56, 3.39, 0.42], "quadrupole_coupling_eQVzz/h_MHz": {"HSE06": -5.52, "DD-PBE0": -5.52, "r²SCAN": -5.47, "PBEsol": -5.47}, "η_in_HSE06": 0.34}, {"nucleus": "¹⁷O", "count": 2, "place_Å": "-0.97 0.88 3.46", "from_the_nearest_atom_with_the_most_spin_Å": 3.7, "neighbours": "3 Hf at 2.06 to 2.08 Å", "spin_on_each_atom": {"HSE06": 0.003, "DD-PBE0": 0.003, "r²SCAN": 0.004, "PBEsol": 0.006}, "spin_in_its_sphere_in_HSE06": {"p": 0.003}, "isotropic_a_MHz": {"HSE06": -0.96, "DD-PBE0": -0.97, "r²SCAN": -1.28, "PBEsol": -0.96}, "core's_part_of_a_in_HSE06_MHz": 0.43, "axial_b_MHz": {"HSE06": -0.74, "DD-PBE0": -0.77, "r²SCAN": -0.96, "PBEsol": -1.21}, "principal_values_in_HSE06_MHz": [-2.44, -0.24, -0.19], "axis_of_b_in_HSE06": "-0.30 0.06 0.95", "quadrupole_coupling_eQVzz/h_MHz": {"HSE06": -0.81, "DD-PBE0": -0.78, "r²SCAN": -0.64, "PBEsol": -0.59}, "η_in_HSE06": 0.85}], "agreement_between_methods": {"about": "Each is against HSE06. The overlap is 1 − Σ|s − s′|/Σ(|s| + |s′|) over all atoms, and is 1 where their spins are the same. The counts and the mean are over the shells above that have a principal value of 5 MHz or more in HSE06, and the mean is of the changes' sizes, in the principal value whose axis lies nearest to that of HSE06's largest. DD-PBE0 has nearly HSE06's share of exact exchange in this host, so their agreement is little test.", "DD-PBE0": {"overlap_of_the_atoms'_spins": 0.99, "shells_with_the_same_sign_of_a": "5 of 5", "same_strongest_shell": true, "mean_change_in_the_largest_principal_value_percent": 2}, "r²SCAN": {"overlap_of_the_atoms'_spins": 0.96, "shells_with_the_same_sign_of_a": "5 of 5", "same_strongest_shell": true, "mean_change_in_the_largest_principal_value_percent": 13}, "PBEsol": {"overlap_of_the_atoms'_spins": 0.91, "shells_with_the_same_sign_of_a": "5 of 5", "same_strongest_shell": true, "mean_change_in_the_largest_principal_value_percent": 20}}, "host_crystal": {"space_group": "P2_1/c", "primitive_cell_Å": ["5.1136 0.0000 -0.0068", "0.0000 5.1816 0.0000", "-0.8647 0.0000 5.2237"], "supercell_matrix": [[-1, 2, -1], [1, 2, 1], [2, -1, -1]], "nearest_image_Å": 12.4}, "run_times": ["a rough start in PBEsol or PBEsol+U, an HSE06 relaxation, and the couplings in HSE06 and then in the three other methods, in VASP (145 atoms): 9,535 s on 16 vCPUs (AMD EPYC).", "a rough start in PBEsol or PBEsol+U and an HSE06 relaxation of the other state, in VASP (145 atoms): 5,448 s on 16 vCPUs (AMD EPYC)."]}